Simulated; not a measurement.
{"film": "MoSi2", "face": "tetragonal MoSi₂(112)", "precursor": "MoF5", "co_reactants": ["SiCl4", "H2"], "about": "A calculated cycle of thermal atomic layer deposition (ALD), in growth on one face of the film itself, so it says nothing of nucleation on another material. Its values are calculated, and use a measurement only where they say so. The precursor and the process may never have been tried, and volatility wasn't calculated. * marks an adsorbed species, (g) a gas and (s) a solid. Formulas show which atoms are joined, and no multiple bonds.", "caveat": "In rev-vdW-DF2's tests of this slab with Cl, CO and an adatom, a finer k-mesh than the energies' moved an energy of adsorption by up to 0.02 eV (1.8%), a wider cell (where the site was the same) by 0.03 eV (2.3%), and more held layers by 0.09 eV (7.4%), where the percentages are of those energies' mean size. Its outer atoms shift off their symmetric places, in patterns that lie within 0.02 eV a cell of one another. The film is taken to be this form of the crystal, though it may grow in another, or be amorphous.", "series": ["Thermal ALD on tetragonal MoSi₂(112) with SiCl4 and then H2, in which the metal's precursor changes", "Thermal ALD on tetragonal MoSi₂(112) from MoF5, in which the co-reactant changes", "Thermal ALD from MoF5 and SiCl4 and then H2, in which the film or its face changes"], "conditions": "MoF5 at 10 Pa for 2 s, then SiCl4 at 100 Pa for 10 s, then H2 at 100 Pa for 10 s, each followed by 5 s in vacuum. Single MoF5 units are in equilibrium with larger molecules, which are taken to land as such units with no barrier.", "method": {"slab": "The slab was cut from the crystal at rev-vdW-DF2's lattice (a = 3.215, c = 7.867 Å), and is 8.3 Å thick, with its lowest 57% of atoms held and Si outermost. In rev-vdW-DF2 it had the lowest surface energy of 19 endings of 9 low-index faces that aren't polar, each in its smallest cell, at chemical potentials midway between those of the film's equilibria with its two neighbouring solids.", "dft": "Plane-wave PAW DFT in our DFT code. Each adsorbed fragment and each step was calculated alone on a slab about 11 to 14 Å wide. Learned potentials proposed poses and paths, and rev-vdW-DF2 gave the structures and the adsorbates' harmonic vibrations. r²SCAN+rVV10, optB88-vdW and RPBE are single points on those. optB88-vdW is close kin to rev-vdW-DF2, so their agreement shows little. RPBE has no dispersion, and can leave a molecule unbound on those structures, which acts as a false barrier to its landing, so its kinetics means little for bulky precursors.", "network": "The steps were listed by rule: the loss of each ligand, the scissions of small fragments, chosen transfers of H and of ligands, and the ways to volatile products. A step outside that list may be faster. A metal complex or silane that any of our cycles doses is taken only in the pose in which it lands, even where a step makes it on the face. Some have a form that is lower by 0.2 to about 2 eV, so such a step can be far too slow.", "rates": "Harmonic transition-state theory, on the adsorbates' own modes less a saddle's lowest, with those under 50 cm⁻¹ raised to that, and ideal gases with their full entropy. There's no tunnelling, and equivalent paths count once. Diffusion and a molecule's landing in its adsorbed state are assumed to have no barrier. An atom joins or leaves a solid, with no barrier, as a bare adatom. On a flat face a lone one usually lies well above the solid, so the last ligand may leave more easily at a real step or island. A metal atom can also do so with one of the face's O, as at a kink, and in a further run with one halogen. Either can give etching, which may or may not be real. Where DFT's layers of a compound film's own elements, or of Al or Zn, gather into islands, atoms also pass straight between those and the solids, which can speed etching as well as growth, though a step's values are a lone adatom's. Other atoms first have to leave theirs.", "simulation": "Our own mean-field rate equations, with 15 sites a nm² and nothing fitted to measurements, ran from the clean face for up to 100 cycles. Residues can go on building up for thousands, so even a growth that isn't marked as still changing may later fall, or stop. By-products never return, one with a metal, Si or B but no C or H leaves no faster than its vapour pressure in that functional allows (where it isn't also a reactant, and the calculated solids and 100 Pa of O2 can make it up; RPBE's is often many powers of ten above the others', and can give false etching), and the face keeps its structure. In a cycle, residues stay on top and block the face, and a solid that their chemical potentials favour is only noted. The precursor was also run by itself, on the steps that all its cycles on this face share, and once more with its metal's carbides, nitrides, oxides and phosphides free to grow and one atomic layer of the film within reach. Any carbon of its own can also become graphite, with no barrier, in a third such run, and in no other. In those three its own O, and its N except on a nitride, are crowded as its other fragments are. No other solid has a surface of its own, so the model can miss the growth of an oxide that ends a real window. The cycles ended sooner only where they repeated exactly, or were very slow to integrate. Any others are marked as still changing if their deposit varied by over 5% plus 0.005 atoms a nm² in the last 30, unless they swing. A swing's mean can depend on the time steps. The metal and each calculated compound of the film's two elements can grow, with no barrier to nucleation or to mixing, though a bare metal atom reaches a compound only through its pure solid, and one atomic layer of the earlier film can react in each cycle, or in the whole of a reactant's run by itself. Many windows rest on that depth. Si or B that nothing takes up stays adsorbed, so its dose limits itself by assumption. Bare foreign adatoms that are under 1e-20 a site name no solid, unless the face also holds islands of them, or bare carbon chains.", "crowding": "A fragment's binding weakens as in DFT's layers of it, or of one with the same two or more atoms other than H, and steeply beyond the densest, which a small cell can make too sharp for a large ligand. Any other, and NH3, is raised by the layer's spreading pressure times its van der Waals footprint, and if it's volatile by at most its binding. Any attraction in DFT's layers is left out, unless single atoms gather into islands. A gas with a calculated vapour pressure counts as volatile above 1e-4 Pa, a sharp switch that can itself start or stop the growth. Only this cycle's own layers lend their curves, so another cycle on this face may crowd the same fragment differently. A molecule that may lie on top of the layer takes almost no room, so one that evaporates slowly can pile up past a layer. A metal complex's saddle is raised as its reactants are, and any other by the mean of its two sides. There are no hydrogen bonds between unlike species, so NH3 and H2O are hindered too much. In 5678 of our rev-vdW-DF2 calculations of a fragment or a saddle in a layer of another, made after this rule was chosen, the mean rise was 0.52 eV, and 0.80 eV by this rule, whose mean error was 0.50 eV (77% of the rises' mean size). 40% of those layers were of O, CO, Cl or F, and 75% on pure metals. A full layer can jam, since a step's products need their whole size in it, which can give a false lack of growth. Growth can be very sensitive to those sizes: making one residue 7% smaller cut one cycle's a hundredfold, and giving fragments that differ only in H their own sizes, in place of one, moved some onsets by over 200 K, in several functionals alike. The model also assumes that H crowds only H, that bare metal atoms crowd only each other, that a co-reactant's own O, N, halogen, Si, B, Al or Zn species crowd only each other (but for O beside a halide or oxide precursor), and that all the rest crowd each other. In DFT's layers those groups do crowd each other. The assumption stands in for a real layer's defects and for reactions on top of it, so the groups' amounts can add up to more than a real face holds. One further run has a single group."}, "checks_against_measurements": ["This model missed our pass mark against published processes (70% of each outcome right, and temperatures within 50 K, better than guessing their median and 75% in order). So did an earlier version, whose cases guided its changes. It ran at its own doses, on flat faces, and is fitted to no case, but wasn't built blind to any. Growth counted, self-limited or not, at any temperature that the paper tried, unless one foreign solid stayed favoured. The figures are rev-vdW-DF2's. Its new cases are too few for a pass. Of 6 processes that grew the metal, it grew it in 3, but all of those are just old cases with one more dose. In 6 that grew an oxide or a nitride, it grew no metal, but nothing else either. For 7 precursors, its temperatures of decomposition were a mean 219 K from the published ones (42% of the absolute temperature; +162 K with its sign), or 120 K (23%; +40 K) if their carbon can become graphite, against 85 K for guessing their median. Many of the published ones are only upper bounds, and one is disputed. On the old cases, which are no test of the changes, it grew the metal in 19 of the 24 that did (RPBE in 4, and rev-vdW-DF2 in 2 if every adsorbate crowds every other), and wrongly in 3 of the 11 that didn't. It was off by 78 K (16%; +58 K) in 18 lowest reported temperatures of growth, against 47 K for guessing, and by 267 K (50%; +255 K) in 8 of decomposition, or 126 K (24%; +37 K) with graphite, against 86 K. Temperatures outside 50 to 650 °C count as those ends, and without graphite 9 of the 15 precursors didn't decompose below 650 °C. Most of the processes that grew the metal burn the ligands of Ru, Rh or Ir, and none confirms the model's growth from a chloride, or of a silicide or an aluminide.", "Against the tabulated enthalpies of 26 whole reactions of 12 precursors (halides, carbonyls and RuO₄), for each molecule of precursor, the mean absolute error was 1.57 eV (47% of the mean size) in rev-vdW-DF2, 1.59 (47%) in r²SCAN+rVV10, 1.94 (57%) in optB88-vdW and 1.76 (52%) in RPBE. Every one was too far uphill in every method, so the methods' spread doesn't show this error. VASP repeated three of them in all but RPBE, and was a further 0.05 to 0.36 eV uphill (2% to 13% of the error). In rev-vdW-DF2, 93 differences between them of over 0.3 eV (5.1 on average) were 15% off, and 95% had the right sign. So rev-vdW-DF2 missed our pass mark (0.5 eV and 15%). For 3 that burn two precursors' ligands, the mean absolute error was 5.53 eV (8.9% of the mean size) in rev-vdW-DF2, 4.46 (7.1%) in r²SCAN+rVV10, 5.67 (9.1%) in optB88-vdW and 4.88 (7.8%) in RPBE. So rev-vdW-DF2 missed our pass mark (the same).", "Against 15 barriers of small molecules on Ru, Rh, Ir and NiAl, derived from measurements (three are those of functionals that match molecular beams, one of them RPBE), the mean absolute error was 0.41 eV (46% of the mean size) in rev-vdW-DF2, 0.50 (55%) in r²SCAN+rVV10, 0.35 (39%) in optB88-vdW and 0.16 (18%) in RPBE. On average rev-vdW-DF2 put the 7 from the gas 0.56 eV (77%) too low, the 5 splittings on the surface 0.29 eV (31%) too low and the 3 recombinations 0.28 eV (22%) too high. In rev-vdW-DF2, 29 differences between them of over 0.2 eV (0.87 on average) were 58% off, and 86% had the right sign. So rev-vdW-DF2 missed our pass mark (0.2 eV and 25%, with differences under 50% off and 85% right in sign). RPBE met it. Trends between faces are barely tested. No measured case had a halogen, a precursor or a large ligand, or was on Mo or a silicide.", "Against 9 binding energies of H, O and small molecules on Ru, Rh and Ir, derived from measurements, the mean absolute error was 0.33 eV (29% of the mean size) in rev-vdW-DF2, 0.49 (43%) in r²SCAN+rVV10, 0.33 (29%) in optB88-vdW and 0.29 (25%) in RPBE. In rev-vdW-DF2, all of them were too strong. RPBE's error is mostly that of NH₃ and two alkanes, which it binds too weakly or not at all. In rev-vdW-DF2, 7 differences between them of over 0.2 eV (0.61 on average) were 25% off, and 100% had the right sign. So rev-vdW-DF2 missed our pass mark (0.2 eV and 25%, with differences under 50% off and 85% right in sign). Trends between faces are barely tested. No measured case had a halogen, a precursor or a large ligand, or was on Mo or a compound."], "this_network": {"fragments": 50, "steps": {"with a saddle": 62, "with no saddle on their lowest proposed path": 4, "with an estimated top": 3, "dropped, since a fragment of theirs falls apart by itself": 2}, "layers": 9}, "how_steps_are_given": "Each functional's list is the reaction energy and the barrier (electronic, in eV), and log10 of the rate constant per second at 200, 300 and 400 °C. All are for the bare face, and count from reactants that lie apart, so crowding changes them. A rate is the constant times each reactant's coverage, and a landing's is for one site at its dose's pressure. The bonds and the prefactor are rev-vdW-DF2's, and the prefactor goes with the electronic barrier at 300 °C. The lists of fastest steps rank only scissions, chosen transfers and desorption, and not additions or most other reverse steps, which may be faster.", "cycle": {"simulation": "rev-vdW-DF2's at 50 °C", "outcome": "unlimited growth, off the film's composition", "its last cycle's balance for each Mo atom, to two figures, without traces but with side reactions, which an endless supply of gas can make huge": "1.1 [MoF5]2(g) + 3.7 MoF5(g) → Mo(s) + 5 MoF6(g)", "doubt": "For its gases to leave at 50 °C, the model's crowding has to weaken their binding: MoF6's by at least 1.4 eV. On a real face they may stay, or react in another way.", "route": "One closed route along that cycle's net flows, for one unit of Mo. Others run beside it, so its net reaction needn't be the balance. On balance this route takes up no SiCl4 and H2.", "net": {"reaction": "3 [MoF5]2(g) → Mo(s) + 5 MoF6(g)", "electronic energy, and free energy at 200, 300 and 400 °C with each gas at 1 bar, in eV": {"rev-vdW-DF2": [-0.24, -1.09, -1.23, -1.37], "r²SCAN+rVV10": [1.46, 0.62, 0.47, 0.33], "optB88-vdW": [0.3, -0.54, -0.69, -0.83], "RPBE": [-0.28, -1.12, -1.27, -1.41]}, "agreement": "The functionals disagree on the sign at 300 °C, where they differ by up to 1.74 eV, or 190% of its mean size.", "by_other_methods": {"about": "Enthalpy at 298 K, partly from measurement. The gases and the solid's free atoms are in each method, in Gaussians, with rev-vdW-DF2's vibrations. The atoms condense by their elements' measured enthalpies of sublimation (CRC Handbook, 2000), and a compound forms from its elements in rev-vdW-DF2. It has no spin–orbit coupling, whose lowering of a heavy atom would put deposition further downhill. No rate or simulation uses it. Against the tabulated enthalpies of 12 reductions of gaseous halides and oxides by H₂, the mean absolute error was 0.46 eV (20% of the mean size) in ωB97M-V, 0.55 (23%) in ωB97M(2) and 0.35 (15%) in CCSD(T). So ωB97M-V missed our pass mark (0.5 eV and 15%). On the 26 reactions by which the slabs' methods were checked, the mean absolute error was 0.72 eV (21% of the mean size) in ωB97M-V, 0.85 (25%) in ωB97M(2) and 0.32 (9.4%) in CCSD(T). On the 3 that burn ligands, the mean absolute error was 1.68 eV (2.7% of the mean size) in ωB97M-V, 1.68 (2.7%) in ωB97M(2) and 0.32 (2.1%) in CCSD(T) (on the 1 that gave a value). No scored case had Rh or Ir.", "enthalpy_at_25_°C_eV": {"CCSD(T)": 2.92, "ωB97M-V": 3.06, "ωB97M(2)": 2.49}}}, "doses": [{"dose": "MoF5", "sum": "3 [MoF5]2(g) → Mo(s) + 5 MoF6(g)", "steps": [{"step": "[MoF5]2(g) → 2 MoF5*", "times": "3", "rev-vdW-DF2": [-4.43, 0.0, 0.2, -1.7, -3.0], "r²SCAN+rVV10": [-5.47, 0.0, 2.9, 0.8, -0.9], "optB88-vdW": [-4.58, 0.0, 1.1, -0.9, -2.3], "RPBE": [-3.0, 0.0, -6.3, -7.0, -7.5]}, {"step": "MoF5* → MoF4* + F*", "note": "In DFT further bonds parted beyond its top.", "rev-vdW-DF2": [-0.96, 0.16, 10.9, 11.2, 11.4], "r²SCAN+rVV10": [-0.97, 0.27, 9.8, 10.3, 10.6], "optB88-vdW": [-0.94, 0.16, 10.9, 11.2, 11.4], "RPBE": [-1.08, 0.19, 10.5, 10.9, 11.1], "bonds_at_the_saddle": "Mo–F 2.96 Å", "log10_prefactor": 12.6}, {"step": "MoF4* → MoF3* + F*", "rev-vdW-DF2": [-1.14, 0.09, 11.4, 11.6, 11.7], "r²SCAN+rVV10": [-0.86, 0.23, 9.9, 10.3, 10.6], "optB88-vdW": [-1.03, 0.1, 11.3, 11.5, 11.6], "RPBE": [-1.03, 0.24, 9.8, 10.3, 10.6], "bonds_at_the_saddle": "Mo–F 2.27 Å", "log10_prefactor": 12.3}, {"step": "MoF3* → MoF2* + F*", "note": "In DFT further bonds parted beyond its top.", "rev-vdW-DF2": [-0.35, 0.06, 12.3, 12.5, 12.5], "r²SCAN+rVV10": [-0.31, 0.1, 12.0, 12.1, 12.3], "optB88-vdW": [-0.5, 0.04, 12.5, 12.6, 12.7], "RPBE": [-0.39, 0.02, 12.8, 12.8, 12.8], "bonds_at_the_saddle": "Mo–F 2.65 Å", "log10_prefactor": 13.0}, {"step": "MoF2* → MoF* + F*", "note": "Its lowest proposed path had no saddle. Any further barrier is the height of a pose on that path over the lowest one.", "rev-vdW-DF2": [-2.16, 0.0, 13.0, 13.1, 13.1], "r²SCAN+rVV10": [-2.35, 0.0, 13.0, 13.1, 13.1], "optB88-vdW": [-2.0, 0.0, 13.0, 13.1, 13.1], "RPBE": [-2.42, 0.0, 13.0, 13.1, 13.1], "log10_prefactor": 13.1}, {"step": "MoF* → Mo* + F*", "rev-vdW-DF2": [0.08, 0.64, 5.5, 6.7, 7.5], "r²SCAN+rVV10": [0.02, 0.63, 5.7, 6.8, 7.6], "optB88-vdW": [0.08, 0.65, 5.4, 6.6, 7.4], "RPBE": [0.11, 0.72, 4.7, 6.0, 6.9], "bonds_at_the_saddle": "Mo–F 2.05 Å", "log10_prefactor": 12.3}, {"step": "MoF5* + F* → MoF6*", "times": "5", "rev-vdW-DF2": [1.19, -2.5, 0.3, 2.4], "r²SCAN+rVV10": [1.44, 1.87, -6.2, -2.7, -0.2], "optB88-vdW": [1.14, 1.49, -2.1, 0.6, 2.6], "RPBE": [0.88, 1.28, 0.1, 2.5, 4.2], "bonds_at_the_saddle": "Mo–F 3.31 Å", "log10_prefactor": 13.8}, {"step": "MoF6* → MoF6(g)", "times": "5", "rev-vdW-DF2": [2.46, 2.46, -10.7, -6.3, -3.2], "r²SCAN+rVV10": [3.16, 3.16, -18.1, -12.4, -8.4], "optB88-vdW": [2.69, 2.69, -13.1, -8.3, -4.9], "RPBE": [1.92, 1.92, -4.9, -1.5, 0.8], "log10_prefactor": 15.3}, {"step": "Mo* → Mo(s)", "reaction_energy_eV": {"rev-vdW-DF2": -0.7, "r²SCAN+rVV10": -0.64, "optB88-vdW": -0.71, "RPBE": -0.48}}]}]}, "competing_reactions": {"fastest_steps_of_each_reactant_and_ligand": {"MoF5*": [{"step": "MoF5* → MoF4* + F*", "values": "as above"}, {"step": "MoF5* + Si* → MoF4* + SiF*", "note": "In DFT further bonds parted beyond its top.", "rev-vdW-DF2": [-0.33, 7.4, 8.5, 9.2], "r²SCAN+rVV10": [-0.37, 0.97, 3.0, 4.8, 6.1], "optB88-vdW": [-0.29, 0.57, 7.3, 8.3, 9.1], "RPBE": [-0.42, 0.65, 6.4, 7.6, 8.5], "bonds_at_the_saddle": "Mo–F 2.06 Å, F–Si 2.10 Å", "log10_prefactor": 13.3}, {"step": "MoF5* + SiCl3* → MoF4* + SiCl3F*", "note": "In DFT further bonds parted beyond its top.", "rev-vdW-DF2": [0.25, 0.83, 3.7, 5.3, 6.4], "r²SCAN+rVV10": [0.32, 1.35, -1.8, 0.7, 2.5], "optB88-vdW": [0.28, 0.98, 2.2, 4.0, 5.3], "RPBE": [0.08, 1.3, -1.2, 1.2, 2.9], "bonds_at_the_saddle": "Mo–F 2.87 Å, F–Si 2.40 Å", "log10_prefactor": 12.6}, {"step": "MoF5* → MoF5(g)", "rev-vdW-DF2": [2.75, 2.75, -10.2, -5.3, -1.9], "r²SCAN+rVV10": [3.41, 3.41, -17.3, -11.1, -6.8], "optB88-vdW": [2.87, 2.87, -11.5, -6.4, -2.8], "RPBE": [1.73, 1.73, 0.6, 3.7, 5.8], "log10_prefactor": 18.9}], "SiCl4*": [{"step": "SiCl4* → SiCl4(g)", "rev-vdW-DF2": [0.41, 0.41, 12.0, 12.5, 12.9], "r²SCAN+rVV10": [0.42, 0.42, 11.8, 12.4, 12.8], "optB88-vdW": [0.52, 0.52, 10.8, 11.6, 12.1], "RPBE": [-0.23, 0.0, 13.0, 13.1, 13.1], "log10_prefactor": 16.1}, {"step": "SiCl4* → SiCl3* + Cl*", "rev-vdW-DF2": [-1.45, 4.0, 5.5, 6.5], "r²SCAN+rVV10": [-1.54, 0.95, 2.5, 4.3, 5.5], "optB88-vdW": [-1.46, 0.87, 3.4, 5.0, 6.1], "RPBE": [-1.36, 1.13, 0.7, 2.7, 4.2], "bonds_at_the_saddle": "Si–Cl 2.16 Å", "log10_prefactor": 12.7}], "H2*": [{"step": "H2* → H2(g)", "rev-vdW-DF2": [0.06, 0.06, 11.5, 11.4, 11.4], "r²SCAN+rVV10": [0.06, 0.06, 11.5, 11.5, 11.4], "optB88-vdW": [0.08, 0.08, 11.3, 11.3, 11.2], "RPBE": [-0.02, 0.0, 12.3, 12.1, 12.0], "log10_prefactor": 12.0}, {"step": "H2* → 2 H*", "rev-vdW-DF2": [-0.98, 0.7, 3.0, 4.2, 4.9], "r²SCAN+rVV10": [-1.19, 0.66, 3.4, 4.5, 5.2], "optB88-vdW": [-1.0, 0.76, 2.4, 3.6, 4.5], "RPBE": [-0.97, 0.78, 2.2, 3.4, 4.3], "bonds_at_the_saddle": "H–H 0.95 Å", "log10_prefactor": 10.3}, {"step": "H2* + F* → HF* + H*", "rev-vdW-DF2": [1.0, 1.67, -8.0, -5.0, -2.9], "r²SCAN+rVV10": [1.0, 1.72, -8.5, -5.4, -3.3], "optB88-vdW": [1.06, 1.75, -8.8, -5.7, -3.5], "RPBE": [0.95, 1.78, -9.2, -6.0, -3.8], "bonds_at_the_saddle": "H–H 0.99 Å, H–F 1.23 Å", "log10_prefactor": 9.7}]}, "the_precursor_alone": {"about": "One dose and purge of the precursor on the clean face at 400 °C, in rev-vdW-DF2's simulation.", "gases_given_off_less_taken_up_per_nm2": {"MoF5(g)": -7600, "MoF6(g)": 3900, "MoF4(g)": 3600, "SiF4(g)": 7.9, "MoF3(g)": 0.17}, "left_on_each_nm2": {"F*": 13}, "one_of_its_routes": "MoF5(g) → 1/2 MoF6(g) + 1/2 MoF4(g)", "steps": [{"step": "MoF5(g) → MoF5*", "rev-vdW-DF2": [-2.75, 0.0, 3.8, 3.7, 3.7], "r²SCAN+rVV10": [-3.41, 0.0, 3.6, 3.7, 3.7], "optB88-vdW": [-2.87, 0.0, 3.8, 3.7, 3.7], "RPBE": [-1.73, 0.0, 3.8, 3.7, 3.7]}, {"step": "MoF5* → MoF4* + F*", "times": "1/2", "values": "as above"}, {"step": "MoF5* + F* → MoF6*", "times": "1/2", "values": "as above"}, {"step": "MoF6* → MoF6(g)", "times": "1/2", "values": "as above"}, {"step": "MoF4* → MoF4(g)", "times": "1/2", "rev-vdW-DF2": [2.98, 2.98, -12.3, -7.0, -3.2], "r²SCAN+rVV10": [3.36, 3.36, -16.3, -10.3, -6.1], "optB88-vdW": [3.02, 3.02, -12.7, -7.3, -3.5], "RPBE": [1.91, 1.91, -0.9, 2.4, 4.8], "log10_prefactor": 19.2}]}, "by_thermodynamics": {"about": "Each reactant's most favourable overall reaction by itself or with the film, whatever its rate, among the calculated solids and this network's gases, by rev-vdW-DF2's free energy at 300 °C.", "MoF5": {"reaction": "1.321 MoSi2(s) + MoF5(g) → 0.4643 Mo5Si3(s) + 5/4 SiF4(g)", "electronic energy, and free energy at 200, 300 and 400 °C with each gas at 1 bar, in eV": {"rev-vdW-DF2": [-5.12, -5.05, -5.04, -5.03], "r²SCAN+rVV10": [-5.42, -5.34, -5.33, -5.32], "optB88-vdW": [-5.24, -5.17, -5.16, -5.15], "RPBE": [-4.7, -4.63, -4.62, -4.61]}, "agreement": "The functionals agree on the sign at 300 °C, where they differ by up to 0.71 eV, or 14% of its mean size."}, "SiCl4": "none", "H2": "none"}, "decomposition_in_the_gas": {"method": "Single points in Gaussian bases in our DFT code, on PBE0-D3(BJ) structures, for the single steps that a search with the learned potential OrbMol-v2 found likeliest. Saddles have transition-state theory's rates, and bonds that break without one a ceiling, from rejoining at every collision. The rates are for 10 Pa of the vapour in 100 Pa of N2, and are forward ones alone, so less is lost where the products rejoin. Surfaces, chains and routes of several steps aren't counted, and can be far faster. Against 5 measured rates of silanes' and aluminium alkyls' eliminations at high pressure, the rates were off by a mean factor of 18.1 in ωB97M-V, 19.8 in PBE0-D3(BJ) and 86.0 in r²SCAN-D4. As free-energy barriers, in ωB97M-V, 8 differences between them of over 0.2 eV (0.68 on average) were 29% off, and 100% had the right sign. So ωB97M-V missed our pass mark (tenfold, with differences under 50% off and 85% right in sign). No transition metal's rate was checked, nor the slowing at low pressure. These rates aren't in the simulation.", "MoF5": {"fastest_at_400_°C": "MoF5 → MoF4 + F", "log10 of a ceiling on the calculated channels' forward rate per second at 200, 300 and 400 °C": {"ωB97M-V": [-25.5, -18.1, -12.9], "PBE0-D3(BJ)": [-25.1, -17.8, -12.7], "r²SCAN-D4": [-29.7, -21.5, -15.8], "ωB97M(2)": [-26.7, -18.9, -13.6], "CCSD(T)": [-25.3, -17.9, -12.8]}, "notes_on_the_results": {"doubts": ["The splitting of Mo2F10 or Mo3F15 isn't counted as decomposition. In ωB97M-V, 0.483% of the formula units in 10 Pa are single MoF5 at 100 °C, and 100% at 400 °C. The total lacks their reactions with each other, and the oligomers' own channels."]}}, "SiCl4": {"fastest_at_400_°C": "SiCl4 → SiCl3 + Cl", "log10 of a ceiling on the calculated channels' forward rate per second at 200, 300 and 400 °C": {"ωB97M-V": [-33.7, -25.2, -19.3], "PBE0-D3(BJ)": [-31.8, -23.6, -18.0], "r²SCAN-D4": [-31.6, -23.5, -17.9], "ωB97M(2)": [-33.3, -24.9, -19.1], "CCSD(T)": [-32.7, -24.4, -18.6]}}, "H2": {"fastest_at_400_°C": "H2 → 2 H", "log10 of a ceiling on the calculated channels' forward rate per second at 200, 300 and 400 °C": {"ωB97M-V": [-39.8, -31.6, -25.8], "PBE0-D3(BJ)": [-38.0, -30.1, -24.5], "r²SCAN-D4": [-39.4, -31.3, -25.6], "ωB97M(2)": [-39.8, -31.6, -25.8], "CCSD(T)": [-40.2, -31.9, -26.1]}}}}, "simulated_growth": {"about": "Simulated every 25 °C. Growth is the metal's atoms a nm² in the last cycle, and counts from 0.15. It's unlimited, as in chemical vapour deposition, if it's over 30 or if a dose of the precursor by itself still deposits over a quarter as much after 200 to 1,900 s of it, on the shared steps, which lack any traps or routes that this cycle's add. That deposit may then still be changing, by tenfold or more. What one reactant deposits otherwise is named at about that share, and etching is a net loss of the metal. Such rates assume an endless supply of gas. Self-limited growth needn't be saturated, since the cycle may clear the residues that stop a reactant by itself. A window is where growth is self-limited, the metal's share of the deposit is within 9 at.% of the film's, the precursor doesn't go on depositing with its residues, and no foreign solid is named. One is named only if it's favoured at the end of every dose (in unlimited growth, of the precursor's), among the elements and the incomplete set of compounds, nearly all binary, that were calculated. The face also has to hold over one atom a nm² of each of its foreign elements, even if only in whole ligands, so a solid may be favoured within a window too. Of several, the one that gains most for each of its atoms is named, though another may be more stable. Wherever growth passed those tests as self-limited, up to five cycles were also run with the precursor's dose 100 times as long, and likewise with that of any co-reactant with Al or Zn. The precursor's part of a deposit is its metal, and that co-reactant's is all the rest. Unless that part was then under 4.5 atoms a nm², or under 7.5 times the usual growth, whole runs followed with the dose 10 and 100 times as long, and one that swings gives its mean. A rise from one length to the next is steep if each usual dose's length adds over 0.15 atoms a nm², and over a quarter of the usual growth. Growth doesn't count as self-limited where that part passes 45 atoms a nm² (80 for the precursor on a metal, with a co-reactant of Si or B, or with one of Al or Zn where the precursor alone deposits under 0.15) with or after a steep rise, even if it then levels off. Where the hundredfold dose gave under 45, but over 13.5 and over 22.5 times the usual growth, a dose 1,000 times as long was run too, which counts only if its own rise is steep. All those runs start from the clean face, which a longer dose can poison sooner, so a rise can be missed. The amounts are given up to 400 °C, and not for the further runs. All four functionals put every checked deposition from a halide, a carbonyl or RuO4 too far uphill, by about half of its enthalpy's mean size, so a lack of growth, or etching, may be false even where they agree.", "doubt": "Any metal from the precursor by itself grows at this compound face's rates, though it would soon cover the face, so such growth may be false. MoF4 leaves as fast as its vapour pressure in the model allows at 100 to 175 °C in rev-vdW-DF2; 200 to 275 °C in r²SCAN+rVV10; 150 to 275 °C in optB88-vdW. That rate is an upper bound, and the pressure can be several powers of ten off, so any etching, onset or end of growth there is unsure. Growth counts as self-limited at 500 to 650 °C in r²SCAN+rVV10; 550 to 600 °C in optB88-vdW, though it's unlimited at a lower temperature. Only thresholds tell the two apart, so it may still rise in step with the dose. Near or below the simulated amounts of F*, DFT's layers rebuild the face or react, so their saturation is unsure, and a real face may go on reacting.", "rev-vdW-DF2": {"outcomes": {"50 to 600 °C": "unlimited growth, off the film's composition", "625 °C": "etching", "650 °C": "etching; a dose converts or removes nearly all of the main solid within reach, so the amounts may depend on that assumed depth"}, "°C": [100, 150, 200, 250, 300, 350, 400], "Mo in a cycle": [2100, 3100, 2000, 1200, 660, 260, 58], "Si in a cycle": [0, 0, 0, 0, 0, 0, 0], "Mo from the precursor alone": [2100, 3100, 2000, 1200, 660, 260, 58]}, "r²SCAN+rVV10": {"outcomes": {"50 to 100 °C": "no growth of MoSi2", "125 to 275 °C": "unlimited growth, off the film's composition", "300 to 475 °C": "no growth of MoSi2", "500 to 650 °C": "self-limited growth, off the film's composition"}, "°C": [100, 150, 200, 250, 300, 350, 400], "Mo in a cycle": [0.072, 1.7, 11, 13, 0, -0.0071, 0], "Si in a cycle": [0, 0, 0, 0, -0.0081, -0.015, -0.027], "Mo from the precursor alone": [0.072, 1.7, 11, 13, 0, 0, 0], "still_changing_in_the_last_cycle": "350 to 400 °C", "where_the_film_loses_almost_only_Si,_which_can't_last": "425 °C", "at_100_°C_where_the_cycles_give_no_growth": {"left_on_each_nm2": {"F*": 17, "H*": 1.0}, "most_limiting_step": "MoF6* → MoF6(g), in the dose and purge of MoF5. Its barrier on the bare face is 3.16 eV. Made ten times faster both ways, it raises the growth a few cycles later from 0.072 to 0.55, the most of 4 tried that pile up no residue. Over the last 20 of 200 more cycles the mean growth is 0.55 with that haste, and 0.072 without."}}, "optB88-vdW": {"outcomes": {"50 to 500 °C": "unlimited growth, off the film's composition", "525 °C": "growth, off the film's composition; the deposit rises steeply with a longer dose of MoF5, to several layers", "550 to 600 °C": "self-limited growth, off the film's composition", "625 °C": "etching", "650 °C": "etching; a dose converts or removes nearly all of the main solid within reach, so the amounts may depend on that assumed depth"}, "°C": [100, 150, 200, 250, 300, 350, 400], "Mo in a cycle": [160, 760, 640, 310, 2.1, 0.59, 0.44], "Si in a cycle": [0, 0, 0, 0, 0, 0, 0], "Mo from the precursor alone": [160, 760, 640, 310, 2.2, 0.59, 0.44]}, "RPBE": {"outcomes": {"50 to 350 °C": "no growth of MoSi2", "375 to 525 °C": "etching", "550 to 650 °C": "etching; a dose converts or removes nearly all of the main solid within reach, so the amounts may depend on that assumed depth"}, "°C": [100, 150, 200, 250, 300, 350, 400], "Mo in a cycle": [0, 0, 0, 0, 0, -0.051, -0.41], "Si in a cycle": [0, 0, -0.039, 0, 0, -0.1, -0.81], "Mo from the precursor alone": [0, 0, 0, 0, 0, -0.01, "etches all within reach"], "still_changing_in_the_last_cycle": "150 °C", "where_the_film_loses_almost_only_Si,_which_can't_last": "125 and 175 to 225 °C", "at_350_°C_where_the_cycles_give_no_growth": {"left_on_each_nm2": {"F*": 8.6, "H*": 0.67, "MoF*": 0.28}}}, "rev-vdW-DF2, if every adsorbate crowds every other": {"50 to 600 °C": "unlimited growth, off the film's composition", "625 °C": "etching", "650 °C": "etching; a dose converts or removes nearly all of the main solid within reach, so the amounts may depend on that assumed depth"}, "rev-vdW-DF2, if a metal atom can join or leave the film with one halogen, as at a kink": {"50 to 600 °C": "unlimited growth, off the film's composition", "625 °C": "etching", "650 °C": "etching; a dose converts or removes nearly all of the main solid within reach, so the amounts may depend on that assumed depth"}}, "one_simulated_cycle": {"about": "Cycle 100 of rev-vdW-DF2's simulation at 50 °C, on each nm². Only the largest amounts are given.", "doses": [{"dose": "MoF5", "gases_given_off_less_taken_up": {"MoF6(g)": 160, "MoF5(g)": -120, "[MoF5]2(g)": -36, "[MoF5]3(g)": -0.33}, "left_after_its_purge": {"F*": 12, "Cl*": 0.18, "H*": 0.072}, "change_in_solids": {"Mo(s)": 32}}, {"dose": "SiCl4", "gases_given_off_less_taken_up": {}, "left_after_its_purge": {"F*": 12, "Cl*": 0.19, "H*": 0.072}, "change_in_solids": {}}, {"dose": "H2", "gases_given_off_less_taken_up": {}, "left_after_its_purge": {"F*": 12, "Cl*": 0.19, "H*": 0.073}, "change_in_solids": {}}]}, "simulated_window_up_to_400_°C": {"rev-vdW-DF2": "none", "r²SCAN+rVV10": "none", "optB88-vdW": "none", "RPBE": "none", "agreement": "No functional has one.", "rev-vdW-DF2, if every adsorbate crowds every other": "none", "rev-vdW-DF2, if a metal atom can join or leave the film with one halogen, as at a kink": "none"}}